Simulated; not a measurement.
{"material": "amorphous Hf₅₁Zr₂₄Si₁₄Ta₁₁ oxide", "family": "amorphous high-κ oxides", "design": {"base": "Hf", "second": "Zr", "second_percent": 24, "third": "Si", "third_percent": 14, "fourth": "Ta", "fourth_percent": 11, "nitrogen": 0}, "nominal_atomic_percent": {"Hf": 16.69, "O": 67.27, "Si": 4.58, "Ta": 3.6, "Zr": 7.86}, "method": "One cell of this glass, which learned potentials quenched from the melt and DFT then relaxed. One cell's values scatter about the glass's. Springs kept the hot anions from pairing. So fast a quench leaves more disorder than a real glass has, and the composition may really crystallise or unmix. VASP then calculated the cells in r²SCAN+rVV10 at one k-point, without spin. A cell counts as relaxed if no force is over 0.15 eV/Å. A learned potential proposes how the ions follow a strain or a field, and directions in which it slides are pinned. That can leave one cell's modulus a fifth too high. The moduli are Voigt's averages, an upper bound. Neighbours are counted within 1.32 times the cation's usual distance to its three nearest anions, and their means are over the cations. The mean bond length averages each kind of bond's median. The formation energy is from the elements' crystals and molecules, whose runs had their own cutoff and k-meshes, with no correction. The electrons' responses are plain r²SCAN's. The spectrum is of independent electrons on a finer mesh, with the empty bands raised by HSE06's shift. Tauc's line is fitted where α is 30,000 to 200,000 per cm, and no gap is given where it ends well below the cells' lowest transitions. The index is at 633 nm, from ε∞ in a finite field, with that spectrum's dispersion.", "check_against_measurements": {"summary": "Against measurements on dense films and bulk glasses of oxides and oxynitrides, this method's mean error, and its root-mean-square error in a change, were: density 1% low and 5% (45 cases); Young's modulus 18% low and 21% (29 cases); index 1% high and 3% (34 cases); dielectric constant κ 3% low and 37% (76 cases); Tauc gap 13% low and 23% (31 cases, and 1 with no value). Over amorphous materials of all sorts, they were 1% high and 2% for 50 bond lengths, and 1% high and 13% for 53 coordination numbers. No formation energy or thermal conductivity was compared.", "properties": {"density": {"bar": "met", "least_change_taken_as_resolved": "12%"}, "Young's modulus": {"bar": "missed, with an error in a change of 21% (23% among films), against a bar of 11% and 64% for predicting no change", "least_change_taken_as_resolved": "26%"}, "refractive index": {"bar": "missed, with an error in a change of 4.1% among films, against a bar of 3.5% and 19% for predicting no change", "least_change_taken_as_resolved": "7%"}, "dielectric constant κ": {"bar": "missed, with an error in a change of 37% (45% among films), against a bar of 15% and 90% for predicting no change", "least_change_taken_as_resolved": "57%"}, "Tauc gap": {"bar": "missed, with an error in a change of 23%, against a bar of 9% and 39% for predicting no change", "least_change_taken_as_resolved": "26%"}, "mean bond length": {"bar": "missed, with an error in a change of 2.7% among films, against a bar of 2% and 22% for predicting no change", "least_change_taken_as_resolved": "4%"}, "mean coordination number": {"bar": "missed, with an error in a change of 13% (15% among films), against a bar of 10% and 69% for predicting no change", "least_change_taken_as_resolved": "17%"}}}, "atoms_in_the_cell": {"Hf": 17, "O": 65, "Si": 5, "Ta": 2, "Zr": 8}, "density_g_per_cm3": 7.335, "youngs_modulus_gpa": 109.834, "mean_coordination": 6.062, "mean_bond_length_angstrom": 2.058, "formation_energy_ev_per_atom": -3.525, "static_dielectric_constant": 18.536, "refractive_index": 2.046, "tauc_gap_ev": 5.155, "bulk_modulus_gpa": 102.401, "shear_modulus_gpa": 41.565, "electronic_dielectric_constant": 4.065, "hse06_gap_between_levels_at_gamma_ev": 4.631, "failures": [], "structure_from_the_learned_potential": {"cubic_cell_side_angstrom": 10.696, "positions_angstrom": {"Hf": [[10.448, 1.036, 5.009], [4.347, 1.172, 9.862], [5.69, 2.084, 2.04], [7.675, 7.4, 5.87], [3.317, 4.098, 0.401], [7.571, 3.238, 5.307], [0.261, 8.394, 5.924], [1.737, 6.935, 2.675], [7.854, 5.323, 1.995], [7.091, 3.187, 9.57], [2.41, 2.097, 2.962], [10.566, 3.755, 2.287], [3.658, 7.229, 0.012], [10.292, 5.197, 5.37], [4.635, 4.504, 4.207], [9.812, 2.44, 7.734], [2.494, 2.699, 6.469]], "O": [[5.077, 2.87, 0.089], [8.25, 5.422, 5.847], [9.572, 7.256, 4.729], [9.613, 3.212, 5.711], [2.005, 7.661, 9.561], [3.573, 0.916, 6.563], [3.387, 3.966, 7.69], [4.128, 1.123, 2.971], [5.764, 8.346, 2.843], [0.796, 1.601, 6.669], [2.604, 10.656, 9.499], [0.981, 4.161, 6.706], [10.409, 10.328, 10.178], [10.443, 9.781, 4.545], [9.214, 0.64, 6.812], [6.605, 7.158, 7.914], [1.869, 0.748, 1.486], [8.241, 7.218, 2.035], [9.786, 4.994, 0.845], [4.073, 9.639, 4.53], [8.733, 10.049, 1.626], [0.264, 8.029, 2.118], [1.764, 7.604, 4.571], [5.815, 4.224, 5.857], [5.278, 6.498, 0.995], [0.524, 6.514, 6.721], [3.918, 6.479, 3.394], [2.728, 2.368, 10.15], [5.935, 9.655, 7.33], [6.403, 0.275, 2.987], [0.649, 5.27, 3.519], [0.568, 9.094, 7.887], [7.685, 2.716, 7.309], [3.104, 3.17, 4.643], [4.973, 0.22, 0.726], [4.795, 8.558, 9.436], [6.091, 4.512, 8.612], [2.385, 9.302, 6.243], [6.287, 3.097, 3.646], [8.599, 1.228, 4.098], [7.34, 1.755, 0.822], [6.665, 1.035, 5.577], [7.731, 9.311, 4.611], [9.074, 4.095, 9.096], [3.206, 8.434, 1.681], [7.586, 9.317, 9.222], [8.85, 4.232, 3.374], [3.452, 7.219, 7.413], [5.908, 1.495, 8.739], [3.591, 5.53, 5.679], [1.693, 3.449, 1.536], [3.659, 5.51, 9.577], [1.968, 0.639, 4.505], [9.029, 8.349, 7.055], [0.426, 2.161, 9.214], [0.822, 5.012, 9.484], [8.497, 1.377, 9.242], [5.686, 7.089, 5.595], [0.441, 2.364, 3.615], [4.112, 3.632, 2.291], [6.239, 5.68, 3.245], [2.519, 5.889, 1.131], [9.571, 6.786, 9.609], [10.178, 1.914, 0.998], [7.197, 4.332, 0.509]], "Si": [[6.204, 8.612, 8.545], [3.072, 10.584, 5.423], [5.32, 6.851, 2.557], [7.33, 0.193, 4.308], [9.963, 5.217, 9.91]], "Ta": [[8.861, 0.754, 0.421], [1.186, 0.997, 10.447]], "Zr": [[9.579, 8.634, 8.994], [3.702, 7.574, 5.367], [4.529, 9.853, 2.443], [5.134, 5.523, 7.329], [9.272, 8.595, 2.956], [2.588, 8.99, 8.316], [1.991, 5.522, 7.966], [7.251, 0.566, 7.497]]}}, "structure_relaxed_by_dft": {"cubic_cell_side_angstrom": 10.631, "positions_angstrom": {"Hf": [[10.41, 1.052, 4.994], [4.284, 1.125, 9.731], [5.73, 2.188, 1.96], [7.615, 7.361, 5.827], [3.294, 4.089, 0.328], [7.518, 3.273, 5.317], [0.246, 8.345, 5.872], [1.742, 6.899, 2.647], [7.789, 5.233, 2.048], [7.024, 3.064, 9.531], [2.455, 2.158, 2.951], [10.489, 3.682, 2.25], [3.623, 7.23, 0.011], [10.235, 5.141, 5.279], [4.631, 4.531, 4.2], [9.731, 2.387, 7.728], [2.494, 2.688, 6.43]], "O": [[4.997, 2.831, 0.002], [8.191, 5.383, 5.836], [9.49, 7.199, 4.679], [9.562, 3.186, 5.725], [1.952, 7.601, 9.486], [3.579, 0.879, 6.669], [3.364, 3.917, 7.691], [4.178, 1.215, 2.926], [5.75, 8.36, 2.779], [0.804, 1.606, 6.702], [2.522, 10.569, 9.495], [1.067, 4.183, 6.522], [10.368, 10.237, 10.131], [10.427, 9.737, 4.492], [9.169, 0.617, 6.712], [6.527, 7.078, 7.918], [1.884, 0.723, 1.57], [8.196, 7.128, 1.99], [9.658, 4.922, 0.832], [4.097, 9.631, 4.526], [8.611, 9.911, 1.598], [0.273, 7.994, 2.065], [1.741, 7.537, 4.555], [5.765, 4.211, 5.875], [5.254, 6.454, 0.966], [0.456, 6.48, 6.698], [3.905, 6.471, 3.371], [2.682, 2.335, 10.058], [5.951, 9.525, 7.208], [6.393, 0.34, 2.903], [0.679, 5.236, 3.442], [0.534, 9.067, 7.811], [7.621, 2.682, 7.283], [3.186, 3.152, 4.633], [4.883, 0.2, 0.67], [4.732, 8.578, 9.361], [6.082, 4.479, 8.653], [2.362, 9.257, 6.189], [6.301, 3.172, 3.608], [8.602, 1.223, 4.018], [7.206, 1.569, 0.65], [6.634, 1.047, 5.495], [7.692, 9.266, 4.551], [8.966, 4.027, 9.073], [3.184, 8.392, 1.672], [7.53, 9.261, 9.193], [8.864, 4.26, 3.442], [3.407, 7.204, 7.37], [5.884, 1.428, 8.656], [3.551, 5.512, 5.674], [1.66, 3.408, 1.462], [3.668, 5.529, 9.464], [2.032, 0.729, 4.549], [8.938, 8.312, 7.015], [0.348, 2.175, 9.263], [0.807, 4.946, 9.397], [8.462, 1.299, 9.126], [5.649, 7.045, 5.567], [0.498, 2.425, 3.656], [4.09, 3.685, 2.24], [6.223, 5.726, 3.266], [2.502, 5.855, 1.088], [9.475, 6.702, 9.524], [10.055, 1.837, 1.079], [7.054, 3.994, 0.768]], "Si": [[6.159, 8.556, 8.501], [3.104, 10.546, 5.449], [5.304, 6.862, 2.522], [7.31, 0.218, 4.226], [9.883, 5.15, 9.839]], "Ta": [[8.796, 0.645, 0.379], [1.173, 1.029, 10.475]], "Zr": [[9.524, 8.56, 8.945], [3.687, 7.555, 5.34], [4.505, 9.872, 2.415], [5.086, 5.477, 7.382], [9.214, 8.509, 2.922], [2.528, 8.964, 8.259], [1.961, 5.526, 7.874], [7.219, 0.528, 7.397]]}}, "run_times": ["melt and quench on the learned potential PET-MAD-S 1.6 (with VASP's single points, to correct its pressure), 6 runs (97 to 104 atoms): 3,361 to 8,928 s each on 4 vCPUs (AMD EPYC, Intel Xeon).", "r²SCAN+rVV10 relaxation in VASP, 6 runs (97 to 104 atoms): 332 to 951 s each on 16 vCPUs (AMD EPYC, Intel Xeon).", "r²SCAN response to a field in VASP, 4 runs (97 to 104 atoms): 1,035 to 2,074 s each on 16 vCPUs (AMD EPYC, Intel Xeon).", "r²SCAN+rVV10 force constants in VASP, 4 runs (97 to 104 atoms): 663 to 933 s each on 16 vCPUs (AMD EPYC).", "r²SCAN+rVV10 elastic constants in VASP, 6 runs (97 to 104 atoms): 922 to 1,506 s each on 16 vCPUs (AMD EPYC, Intel Xeon).", "HSE06 levels in VASP, 4 runs (97 to 104 atoms): 197 to 296 s each on 16 vCPUs (AMD EPYC).", "r²SCAN optical spectrum in VASP, 4 runs (97 to 104 atoms): 537 to 1,154 s each on 16 vCPUs (AMD EPYC)."]}